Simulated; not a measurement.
{"formula": "Na2NpO4", "space_group": "Pbam", "property": "Bader charges", "method": {"name": "r²SCAN+U (U = 1 eV on Np), with Bader's analysis of the density", "program": "our DFT code", "known_error": "In our tests on over 100 crystals, our DFT code's and VASP's mean charges of an element differed by 0.01 e in the median, and by about 0.3 e at most, in perchlorates, where our DFT code's match a calculation with all the electrons."}, "notes": ["Sites are numbered by element in the order of the structure's list, and are given only where an element's atoms differ by 0.05 e or more.", "A Bader charge is not an oxidation state: in a salt it's usually smaller, and in an alloy it also counts how the atoms share the space.", "Our own script averages the atoms' charges, and gives any maximum of the density on a bond between two like atoms of a non-metal or metalloid to those atoms.", "The values leave out spin–orbit coupling.", "The remaining notes are on the crystal's structure and ground state.", "The ground state's moments on neptunium are the spins alone, without the orbital moments that spin–orbit coupling brings. The real moments on neptunium, and their order, may be quite different, or they may vanish.", "With spin–orbit coupling a gap in r²SCAN+U is usually too narrow, so it needn't be nearer the real one than the gap without.", "r²SCAN+U can choose the wrong magnetic order, or give one to a crystal that really has none."], "structure": {"cell": {"a": 5.697, "b": 9.621, "c": 3.476}, "sites": [["Na", "4g", 0.062, 0.3172, 0], ["Np", "2b", 0, 0, 0.5], ["O", "4g", 0.2126, 0.0541, 0], ["O", "4h", 0.1393, 0.8217, 0.5]], "relaxed_in": "r²SCAN+U (U = 1 eV on Np)", "starting_structure": "a calculated one from the Open Quantum Materials Database"}, "values": {"mean_charges_e": {"Na": 0.89, "Np": 2.79, "O": -1.14}, "charges_of_unlike_sites_e": {"O1": -1.19, "O2": -1.09}, "mean_basin_volumes_Å3": {"Na": 8.4, "Np": 14.7, "O": 16.0}}, "ground_state": {"method": "r²SCAN+U", "program": "our DFT code", "energy_above_hull_meV_per_atom": 0, "magnetic_order": "antiferromagnetic"}, "run_times": {"this_property": ["Our DFT code, r²SCAN+U single point with Bader charges (28 atoms, 96 k-points, spin-polarised): 45 s on 16 vCPUs (Intel Xeon)."]}}